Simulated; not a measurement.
{"series": "Loss of CO from Mn(CO)5Z as a neutral molecule, in the gas", "what_changes": "the ligand Z, which stays", "about": "These values are gathered from the members' own records, and the series may have further members that aren't given here. A pair of members is compared in the methods that have both. The methods disagree on it if two put it in opposite orders, each by more than any stated margin, and it's otherwise too close to tell if one is within that margin. Signs are counted likewise. A percentage is null where the mean size is within the margin. Agreement between methods doesn't show that they're right.", "quantities": [{"quantity": "the reaction's enthalpy at 298 K, in kJ/mol", "methods_and_checks": ["Single points, in Gaussian bases, on PBE0-D3(BJ) structures, with shared vibrational and spin–orbit terms. CCSD(T) is in a triple-zeta basis, with MP2's correction to quadruple zeta. A member may never have been made. The check that follows covers only the members that are marked as within it. On 25 measured binding enthalpies of neutral ligands (mostly CO on transition metals, and amines and ethers on group 13), ωB97M-V is off by a mean of 13 kJ/mol (12%), and misses the marks that were set beforehand."], "members": [{"member": "MnH(CO)5 (Z = H)", "note": "It's within the check. CCSD(T) is unsure for MnH(CO)4, whose T1 diagnostic is 0.041.", "ωB97M-V": 168.4, "PBE0-D3(BJ)": 190.0, "r²SCAN-D4": 202.3, "ωB97M(2)": 214.4, "CCSD(T)": 188.3}, {"member": "MnEt(CO)5 (Z = Et)", "note": "It's within the check.", "ωB97M-V": 84.0, "PBE0-D3(BJ)": 102.3, "r²SCAN-D4": 109.3, "ωB97M(2)": 93.6, "CCSD(T)": 87.1}, {"member": "Mn(CF3)(CO)5 (Z = CF3, trifluoromethyl)", "note": "It's within the check. ", "ωB97M-V": 137.5, "PBE0-D3(BJ)": 154.7, "r²SCAN-D4": 161.5, "ωB97M(2)": 172.0, "CCSD(T)": 150.9}, {"member": "Mn(SiH3)(CO)5 (Z = SiH3, silyl)", "note": "It's within the check. CCSD(T) is unsure for Mn(SiH3)(CO)4, whose T1 diagnostic is 0.042.", "ωB97M-V": 171.9, "PBE0-D3(BJ)": 191.0, "r²SCAN-D4": 202.7, "ωB97M(2)": 221.1, "CCSD(T)": 191.6}, {"member": "MnCl(CO)5 (Z = Cl)", "note": "It's within the check.", "ωB97M-V": 106.2, "PBE0-D3(BJ)": 118.9, "r²SCAN-D4": 126.4, "ωB97M(2)": 130.8, "CCSD(T)": 114.2}, {"member": "MnBr(CO)5 (Z = Br)", "note": "It's within the check.", "ωB97M-V": 112.3, "PBE0-D3(BJ)": 125.7, "r²SCAN-D4": 132.7, "ωB97M(2)": 138.5, "CCSD(T)": 121.2}, {"member": "MnI(CO)5 (Z = I)", "note": "It's within the check.", "ωB97M-V": 120.4, "PBE0-D3(BJ)": 133.7, "r²SCAN-D4": 139.6, "ωB97M(2)": 148.8, "CCSD(T)": 129.7}], "agreement": {"margin": 4.0, "all methods": {"on_each_member's_sign": {"agree": 7, "disagree": 0}, "on_each_pair's_order": {"agree": 20, "disagree": 0, "too_close_to_tell": 1}}, "PBE0-D3(BJ) against ωB97M-V": {"on_each_member's_sign": {"agree": 7, "disagree": 0}, "on_each_pair's_order": {"agree": 20, "disagree": 0, "too_close_to_tell": 1}, "mean_difference": 16.5, "mean_absolute_difference_as_percent_of_the_mean_size": 12.8, "mean_absolute_difference_in_changes_between_members_as_percent_of_their_mean_size": 10.5}, "r²SCAN-D4 against ωB97M-V": {"on_each_member's_sign": {"agree": 7, "disagree": 0}, "on_each_pair's_order": {"agree": 20, "disagree": 0, "too_close_to_tell": 1}, "mean_difference": 24.8, "mean_absolute_difference_as_percent_of_the_mean_size": 19.3, "mean_absolute_difference_in_changes_between_members_as_percent_of_their_mean_size": 17.0}, "ωB97M(2) against ωB97M-V": {"on_each_member's_sign": {"agree": 7, "disagree": 0}, "on_each_pair's_order": {"agree": 20, "disagree": 0, "too_close_to_tell": 1}, "mean_difference": 31.2, "mean_absolute_difference_as_percent_of_the_mean_size": 24.3, "mean_absolute_difference_in_changes_between_members_as_percent_of_their_mean_size": 41.1}, "CCSD(T) against ωB97M-V": {"on_each_member's_sign": {"agree": 7, "disagree": 0}, "on_each_pair's_order": {"agree": 20, "disagree": 0, "too_close_to_tell": 1}, "mean_difference": 11.8, "mean_absolute_difference_as_percent_of_the_mean_size": 9.1, "mean_absolute_difference_in_changes_between_members_as_percent_of_their_mean_size": 18.9}}}, {"quantity": "the length of the bond that breaks, in Å", "methods_and_checks": ["Relaxed in PBE0-D3(BJ), in the DFT code. On 33 measured gas-phase bond lengths, PBE0-D3(BJ) is off by a mean of 0.009 Å (0.5%), and passes the marks that were set beforehand."], "members": [{"member": "MnH(CO)5 (Z = H)", "PBE0-D3(BJ)": 1.829}, {"member": "MnEt(CO)5 (Z = Et)", "PBE0-D3(BJ)": 1.833}, {"member": "Mn(CF3)(CO)5 (Z = CF3, trifluoromethyl)", "PBE0-D3(BJ)": 1.847}, {"member": "Mn(SiH3)(CO)5 (Z = SiH3, silyl)", "PBE0-D3(BJ)": 1.829}, {"member": "MnCl(CO)5 (Z = Cl)", "PBE0-D3(BJ)": 1.858}, {"member": "MnBr(CO)5 (Z = Br)", "PBE0-D3(BJ)": 1.856}, {"member": "MnI(CO)5 (Z = I)", "PBE0-D3(BJ)": 1.853}]}]}